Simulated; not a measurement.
{"material": "amorphous SiO₂/largely crystalline HfO₂ with an oxide layer of 50% Dy and 50% Sm", "family": "dipole layers between amorphous silica and largely crystalline hafnia", "design": {"dopant": "Dy", "codopant": "Sm", "share": 50}, "added_cations_1e14_per_cm2": {"Dy": 3.63, "Sm": 3.63}, "method": "Learned potentials made this structure. NEP89 quenched the two films, and PET-MAD relaxed them, and then, with every mass set to 25 u, melted the middle of the stack at 5000 K, held it at 3200 K for 4.5 ps, cooled it to 1400 K in 9 ps and then to 100 K, and relaxed it. r²SCAN in our DFT code at 500 eV (PAW, Γ point, dipole correction) then relaxed it for up to 12 steps, towards 0.12 eV/Å. Atoms tagged 0 stayed where the potentials put them, and those tagged 2 moved as one body. The undoped stacks' and crystalline oxides' values were calculated beforehand in our DFT code, with the same PAW files. A threshold shift is the vacuum step of a blank, which is the same stack with a layer of HfO₂, less this stack's. The learned potential is poor for open 4f shells, so it melted Y in place of Dy, and only the DFT relaxation tells the two apart. There Dy is trivalent, with its 4f electrons held in the core, so their levels are left out of the gap. The learned potential is poor for open 4f shells, so it melted Y in place of Sm, and only the DFT relaxation tells the two apart. There Sm is trivalent, with its 4f electrons held in the core, so their levels are left out of the gap.", "check_against_measurements": "This method missed its check: for six elements, differences between mean shifts were 0.32 V off, where 0.25 was allowed and predicting no change gives 0.44. That supports a large change's direction, and not its size. The other quantities are unchecked. Measured with Dy alone, in other stacks: about −0.25 V from a 1 nm cap, of which an unknown share reached the interface (Van Elshocht et al., Journal of Vacuum Science and Technology B 27, 209, 2009). No measured shift was compared for Sm.", "limits": "There is no silicon channel, gate metal or fixed charge, and the layer was put at the interface by hand. The potentials have no explicit long-range electrostatics. PET-MAD's energies favour large dipoles more than r²SCAN's do, so it probably exaggerates differences between layers. The slab's free faces can set its gap. The melt's height is fixed by an assumed volume for each oxide, which the added thickness mostly repeats.", "note": "This is one small glass. Its step scatters from glass to glass by 0.6 to 1.2 V, depending on the layer, so only the mean of many is a prediction. A state's shares are as our DFT code divides it among the atoms, and another division would give other shares.", "caution": "Some of these results are doubtful; see the notes after them.", "zero_of_the_shifts": "The blank only adds HfO₂ to HfO₂, which should shift nothing, yet its vacuum step lies 0.26 ± 0.05 V from that of the stack with no layer, for an unknown cause. So the zero of these shifts is unsure by about that much, and those from the blank were mostly more negative than the measured ones.", "threshold_shift_of_all_cells_V": {"mean": -0.524, "standard_error": 0.077, "cells": 128, "mean_from_the_stack_with_no_layer": -0.259}, "r2SCAN": {"vacuum_step_hafnia_less_silica_eV": -2.487, "slab_gap_eV": 3.718, "highest_filled_state_shares": {"O": 0.95, "Si": 0.04, "Hf": 0.0, "Dy": 0.01, "Sm": 0.0}, "lowest_empty_state_shares": {"O": 0.42, "Si": 0.0, "Hf": 0.53, "Dy": 0.0, "Sm": 0.04}, "threshold_shift_V": 0.895, "largest_force_left_eV_per_angstrom": 0.11, "dopants": {"Dy": {"effective_coordination_number": 4.62, "oxygen_bond_angstrom": 2.206, "share_of_its_oxygens_on_Si": 0.63, "share_of_its_oxygens_on_Hf": 0.42}, "Sm": {"effective_coordination_number": 5.71, "oxygen_bond_angstrom": 2.352, "share_of_its_oxygens_on_Si": 0.3, "share_of_its_oxygens_on_Hf": 0.75}}, "Si_O_Si_bridges": 41, "oxygens_on_one_Si": 14, "O_O_bonds": 0}, "structure_from_the_learned_potentials": {"cell_angstrom": [10.5, 10.5, 29.0], "elements": "O O O Si O Si O Si O O O Si Si O Si O Si O O Si O O O Si Si O O O Si Si O Si O Si O Si O Si O Si O O Si O Si O O O O Si O O O O O O O O O O Si O Si O Si O O O O O Si O O O O O Hf O Hf Hf Hf Hf O O O O Hf O O Hf O O Hf O O Hf O O Hf O O O Hf O O O O Hf O Hf Hf O O O Hf O Hf O Hf O Hf O O Hf O O O O O O O O O O Hf Hf O Hf O Hf O O Hf O O O Dy Sm Sm Dy O O O Dy O O O Sm O O O O Dy Sm", "tags": "00010110010111000001011011011100011010101001101101001010110000110101000111112111221121212222221222112111212122122211121211122221211211212212211211111111111111111111", "positions_angstrom": [[5.747, 2.725, 7.526], [1.735, 3.892, 5.557], [0.318, 4.396, 7.704], [6.172, 3.186, 9.049], [6.294, 5.914, 7.386], [5.256, 4.029, 13.692], [2.2, 4.292, 9.648], [0.259, 4.372, 6.076], [9.318, 0.576, 5.296], [9.71, 5.288, 12.96], [5.131, 6.697, 5.29], [9.699, 9.896, 10.71], [0.821, 4.939, 9.197], [8.49, 1.27, 14.261], [8.843, 1.992, 5.956], [10.344, 5.91, 5.673], [7.461, 5.685, 8.488], [9.013, 8.357, 5.936], [1.593, 8.544, 7.66], [6.939, 8.191, 10.33], [6.5, 4.325, 5.335], [5.764, 8.966, 9.48], [9.83, 10.464, 12.29], [5.953, 2.95, 5.937], [1.481, 8.118, 9.237], [6.353, 8.039, 11.786], [3.918, 0.04, 8.522], [10.279, 4.537, 10.453], [10.432, 4.146, 12.023], [4.267, 8.952, 8.862], [9.634, 3.344, 5.466], [9.035, 6.769, 6.138], [1.346, 0.962, 8.328], [9.857, 1.302, 13.239], [4.878, 5.335, 12.812], [6.416, 5.857, 5.757], [0.471, 8.986, 10.21], [2.049, 9.017, 6.177], [6.602, 2.0, 10.16], [10.226, 0.905, 8.359], [7.23, 6.689, 9.739], [4.352, 7.884, 7.629], [3.193, 3.701, 6.285], [0.985, 6.578, 9.241], [9.241, 5.602, 14.492], [0.735, 9.336, 5.32], [3.022, 8.37, 9.79], [5.816, 4.277, 15.191], [9.304, 1.963, 7.525], [5.949, 1.919, 11.635], [8.743, 6.346, 7.71], [9.842, 10.011, 7.632], [9.766, 2.673, 12.378], [4.4, 3.028, 5.372], [8.329, 9.08, 10.43], [3.531, 5.275, 6.766], [5.041, 4.003, 9.803], [0.581, 1.396, 14.346], [7.236, 1.981, 5.621], [2.794, 10.474, 6.284], [9.833, 9.723, 6.032], [7.792, 6.409, 5.182], [7.09, 0.37, 14.074], [6.432, 0.606, 12.565], [3.943, 6.858, 6.392], [9.735, 0.802, 9.888], [7.516, 4.09, 8.805], [1.476, 4.013, 12.574], [2.828, 7.73, 5.579], [3.059, 2.506, 7.408], [2.815, 0.906, 7.637], [4.324, 1.754, 11.624], [2.023, 2.78, 20.122], [2.037, 5.098, 15.914], [9.141, 2.759, 20.218], [4.329, 9.989, 17.578], [0.448, 5.554, 23.388], [3.164, 1.299, 15.71], [7.181, 4.825, 19.231], [0.28, 1.807, 19.483], [2.199, 8.218, 22.283], [7.447, 5.554, 23.388], [9.646, 7.985, 20.215], [5.944, 0.17, 19.961], [7.448, 6.807, 21.804], [9.963, 9.559, 16.651], [9.197, 8.218, 22.286], [3.519, 6.976, 17.538], [7.445, 4.083, 22.0], [5.694, 2.967, 22.29], [0.446, 9.333, 22.0], [9.196, 4.406, 23.815], [7.448, 0.302, 23.394], [7.445, 1.556, 21.812], [4.464, 9.202, 14.171], [0.447, 0.301, 23.394], [5.702, 9.655, 23.815], [2.197, 4.404, 23.817], [3.65, 6.872, 19.576], [9.084, 0.408, 19.394], [7.45, 9.335, 21.996], [5.218, 8.235, 19.787], [4.171, 8.528, 16.005], [3.906, 1.667, 18.764], [5.692, 1.599, 23.766], [3.849, 3.154, 13.817], [2.195, 6.847, 23.755], [9.958, 9.227, 18.708], [5.697, 6.849, 23.757], [3.946, 5.554, 23.386], [4.797, 1.505, 16.975], [3.944, 4.081, 21.997], [9.195, 9.653, 23.818], [9.199, 1.597, 23.766], [7.364, 1.586, 19.624], [9.068, 5.348, 19.53], [1.412, 6.876, 16.393], [2.194, 1.594, 23.768], [0.237, 6.256, 19.835], [5.694, 4.408, 23.812], [3.835, 3.575, 19.426], [6.12, 8.398, 16.581], [0.042, 2.126, 17.447], [2.195, 2.964, 22.292], [0.447, 6.806, 21.802], [3.947, 6.807, 21.802], [2.2, 9.652, 23.813], [5.832, 3.1, 20.144], [9.199, 6.847, 23.76], [6.724, 0.85, 17.65], [0.465, 7.261, 18.094], [0.447, 1.554, 21.81], [7.567, 3.188, 18.188], [2.22, 5.396, 19.635], [9.195, 2.966, 22.291], [5.055, 5.423, 16.736], [3.944, 1.555, 21.81], [5.7, 8.218, 22.283], [9.372, 4.203, 15.316], [3.949, 0.301, 23.393], [3.952, 9.334, 21.999], [1.192, 0.044, 18.782], [6.299, 9.325, 18.4], [0.447, 4.081, 22.0], [5.009, 5.331, 19.288], [4.533, 6.685, 15.265], [8.652, 2.557, 16.408], [4.153, 0.785, 13.669], [1.205, 0.286, 16.419], [3.51, 4.009, 11.23], [7.443, 9.346, 14.362], [4.342, 3.595, 17.391], [8.1, 8.581, 18.187], [5.927, 7.246, 13.576], [2.106, 8.708, 15.898], [5.927, 1.067, 15.046], [6.838, 5.737, 17.52], [1.862, 3.411, 14.685], [6.259, 3.14, 12.714], [10.194, 6.735, 15.293], [2.367, 8.311, 20.181], [7.827, 6.417, 14.523], [8.313, 8.158, 15.979], [3.67, 10.314, 19.879]]}, "structure_after_r2SCAN": {"cell_angstrom": [10.5, 10.5, 29.0], "elements": "O O O Si O Si O Si O O O Si Si O Si O Si O O Si O O O Si Si O O O Si Si O Si O Si O Si O Si O Si O O Si O Si O O O O Si O O O O O O O O O O Si O Si O Si O O O O O Si O O O O O Hf O Hf Hf Hf Hf O O O O Hf O O Hf O O Hf O O Hf O O Hf O O O Hf O O O O Hf O Hf Hf O O O Hf O Hf O Hf O Hf O O Hf O O O O O O O O O O Hf Hf O Hf O Hf O O Hf O O O Dy Sm Sm Dy O O O Dy O O O Sm O O O O Dy Sm", "tags": "00010110010111000001011011011100011010101001101101001010110000110101000111112111221121212222221222112111212122122211121211122221211211212212211211111111111111111111", "positions_angstrom": [[5.747, 2.725, 7.526], [1.735, 3.892, 5.557], [0.318, 4.396, 7.704], [6.219, 3.134, 9.025], [6.294, 5.914, 7.386], [5.188, 3.626, 13.491], [2.215, 4.295, 9.577], [0.259, 4.372, 6.076], [9.318, 0.576, 5.296], [9.532, 5.044, 12.705], [5.131, 6.697, 5.29], [9.65, 9.798, 10.612], [0.822, 4.914, 9.165], [8.192, 1.038, 14.019], [8.843, 1.992, 5.956], [10.344, 5.91, 5.673], [7.461, 5.685, 8.488], [9.013, 8.357, 5.936], [1.593, 8.544, 7.66], [6.893, 8.156, 10.284], [6.5, 4.325, 5.335], [5.755, 8.975, 9.441], [9.707, 10.26, 12.204], [5.953, 2.95, 5.937], [1.486, 8.083, 9.219], [6.283, 7.982, 11.718], [3.918, 0.04, 8.522], [10.232, 4.373, 10.297], [10.302, 3.895, 11.838], [4.259, 8.956, 8.842], [9.634, 3.344, 5.466], [9.035, 6.769, 6.138], [1.346, 0.962, 8.328], [9.599, 1.125, 13.078], [4.8, 4.94, 12.614], [6.416, 5.857, 5.757], [0.47, 8.939, 10.187], [2.049, 9.017, 6.177], [6.667, 1.841, 9.983], [10.226, 0.905, 8.359], [7.19, 6.647, 9.742], [4.352, 7.884, 7.629], [3.193, 3.701, 6.285], [0.972, 6.554, 9.255], [8.938, 5.293, 14.186], [0.735, 9.336, 5.32], [3.015, 8.388, 9.794], [5.706, 3.815, 15.014], [9.304, 1.963, 7.525], [5.908, 1.65, 11.388], [8.743, 6.346, 7.71], [9.842, 10.011, 7.632], [9.546, 2.46, 12.176], [4.4, 3.028, 5.372], [8.292, 9.007, 10.298], [3.531, 5.275, 6.766], [5.088, 3.877, 9.838], [0.255, 1.193, 14.22], [7.236, 1.981, 5.621], [2.794, 10.474, 6.284], [9.833, 9.723, 6.032], [7.792, 6.409, 5.182], [6.86, 0.046, 13.798], [6.304, 0.268, 12.255], [3.943, 6.858, 6.392], [9.736, 0.747, 9.878], [7.516, 4.09, 8.805], [1.327, 3.683, 12.392], [2.828, 7.73, 5.579], [3.059, 2.506, 7.408], [2.815, 0.906, 7.637], [4.29, 1.496, 11.261], [1.581, 2.236, 19.762], [1.614, 4.775, 15.718], [8.614, 2.295, 19.844], [3.928, 9.53, 17.157], [-0.044, 4.984, 23.0], [2.89, 0.853, 15.252], [6.826, 4.322, 18.936], [-0.208, 1.339, 19.154], [1.707, 7.648, 21.895], [6.955, 4.985, 23.0], [9.162, 7.429, 19.849], [5.465, -0.325, 19.582], [6.957, 6.237, 21.416], [9.65, 9.059, 16.39], [8.706, 7.648, 21.898], [3.142, 6.602, 17.203], [6.954, 3.513, 21.612], [5.203, 2.397, 21.902], [-0.045, 8.763, 21.612], [8.704, 3.837, 23.427], [6.957, -0.268, 23.006], [6.954, 0.986, 21.424], [4.21, 8.687, 13.81], [-0.044, -0.269, 23.006], [5.21, 9.085, 23.428], [1.706, 3.835, 23.43], [3.232, 6.36, 19.197], [8.661, -0.062, 19.1], [6.958, 8.766, 21.609], [4.782, 7.706, 19.465], [3.811, 8.037, 15.63], [3.408, 1.226, 18.266], [5.2, 1.029, 23.378], [3.773, 2.773, 13.516], [1.704, 6.277, 23.368], [9.54, 8.756, 18.423], [5.205, 6.28, 23.37], [3.454, 4.984, 22.998], [4.456, 1.062, 16.553], [3.452, 3.511, 21.61], [8.704, 9.083, 23.43], [8.707, 1.027, 23.378], [6.89, 1.074, 19.227], [8.744, 4.797, 19.093], [1.002, 6.548, 16.07], [1.703, 1.025, 23.381], [-0.14, 5.761, 19.435], [5.203, 3.839, 23.424], [3.358, 3.089, 18.988], [5.756, 7.898, 16.216], [-0.407, 1.73, 17.172], [1.703, 2.394, 21.905], [-0.045, 6.236, 21.415], [3.456, 6.237, 21.415], [1.708, 9.082, 23.425], [5.334, 2.57, 19.769], [8.708, 6.278, 23.372], [6.304, 0.329, 17.311], [0.052, 6.844, 17.766], [-0.045, 0.984, 21.423], [7.057, 2.719, 17.811], [1.831, 4.834, 19.2], [8.704, 2.396, 21.904], [4.773, 4.986, 16.47], [3.452, 0.986, 21.423], [5.208, 7.648, 21.896], [9.054, 3.92, 15.028], [3.458, -0.268, 23.006], [3.46, 8.764, 21.612], [0.77, -0.406, 18.518], [5.838, 8.821, 18.046], [-0.044, 3.511, 21.613], [4.59, 4.819, 18.834], [4.208, 6.166, 14.964], [8.285, 2.3, 16.056], [3.872, 0.288, 13.176], [0.888, -0.12, 16.14], [3.448, 3.704, 11.116], [7.259, 9.064, 14.16], [3.891, 3.158, 16.916], [7.68, 8.2, 17.874], [5.65, 6.87, 13.295], [1.779, 8.303, 15.474], [5.619, 0.67, 14.697], [6.547, 5.342, 17.291], [1.768, 3.016, 14.519], [6.232, 2.786, 12.539], [9.826, 6.455, 14.971], [1.834, 7.697, 19.8], [7.495, 6.037, 14.203], [7.971, 7.756, 15.696], [3.131, 9.865, 19.487]]}, "notes_on_the_results": {"known_limit": "Where our DFT code holds a lanthanide's 4f shell in the core, it uses pslibrary's PAW files with an added f projector. That projector was set by agreement with VASP, so a repeat in VASP isn't wholly independent. "}, "run_times": ["melt and quench of 2 cells with the learned potential PET-MAD, 64 runs (164 atoms): 3,714 to 6,602 s each on 4 vCPUs (AMD EPYC).", "r²SCAN relaxation in our DFT code, 128 runs (164 atoms): 125 to 1,239 s each on 16 vCPUs (AMD EPYC, Intel Xeon).", "HSE06 single point in our DFT code, 4 runs (164 atoms): 522 to 854 s each on 16 vCPUs (AMD EPYC, Intel Xeon)."]}